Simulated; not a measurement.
{"material": "W on β-Ga₂O₃(100)", "family": "contacts to zinc oxide and gallium oxide", "design": {"semiconductor": "beta-Ga2O3", "face": "(100)", "contact": "W"}, "name": "W on β-Ga₂O₃(100)", "semiconductor": "beta-Ga2O3", "semiconductor_face": "(100)", "contact": "W", "contact_structure": "bcc", "contact_space_group": "Im-3m", "spin": "none, so any magnetic order is left out", "terminating_element": null, "segregated_element": null, "method": "Periodic cells of alternating semiconductor and contact, each with two interfaces and its own orientation of the contact, which takes the strain. The learned potential PET-MAD chose each cell's endings and arrangement. The DFT code then relaxed all but the semiconductor's middle in r²SCAN (with that build's own PAW datasets, at 540 eV). That build's own runs of the bulk crystals set its energies and levels against tables of the crystals' lattices, energies of formation and HSE06 band edges. Those tables and the comparison with measurements were made beforehand, with older builds of the DFT code. A barrier joins r²SCAN's Fermi level to the bulk's HSE06 band edges through the electrostatic potential in that middle. It and the interface energy are means of the cell's two interfaces. The interface energy is against the bulk semiconductor and the strained contact, whose strain energy is the learned potential's, at the chemical potentials given, which are in the middle of any range that is left free, and against the pure element for any added atoms. That with no reservoir has each cell at the potentials that favour it least, of those that the two crystals allow. A relaxation has settled once its forces are under 0.12 eV/Å and the next step promises under 0.03 eV, or once they are under 0.35 eV/Å and two steps have gained under 0.03 eV.", "check_against_measurements": {"summary": "This method failed its comparison with measurements on such contacts. Against published electron barriers of 28 contacts on ZnO and β-Ga₂O₃, it was 0.57 eV off (root mean square), and 0.28 eV too low on average. The difference between two contacts was 0.75 eV off, which is worse than the 0.25 eV of predicting none, as it makes barriers vary with the metal far more than measured ones do. Compounds and interface energies are unchecked. That comparison came before the search was made to favour stoichiometric faces, and a rerun of most of its cases was still worse than predicting none. The calculated gaps of ZnO and β-Ga₂O₃ are only 2.50 and 4.19 eV, against a measured 3.35 (as quoted in Allen's thesis, University of Canterbury, 2008) and 4.88 (as quoted by Mock et al., Physical Review B 96, 245205, 2017), so hole barriers are probably too low. So these values are this method's, and aren't known to be a real contact's.", "properties": {}}, "notes": ["every interface is clean and at 0 K; the search lets the outer 3 to 4 Å of each crystal mix, which for a reactive metal can take up most or all of the contact, as that may be only 11 Å thick", "the search is short and can miss the lowest arrangement, and the barriers have no image lowering or band bending", "the k-mesh is shifted to leave out the zone's centre, so states at a band's very edge aren't sampled; a negative barrier means that the Fermi level lies in the band, and its size is rough", "in choosing the cells, any more or less O than a stoichiometric face has was priced at whichever end of the semiconductor's range of chemical potentials favours it least"], "caution": "Some of these results are doubtful; see the notes after them.", "electron_barrier_eV": 0.67, "hole_barrier_eV": 3.52, "hse06_band_gap_eV": 4.19, "interface_energy_J_per_m2": null, "interface_energy_with_no_reservoir_J_per_m2": null, "values_are": "means over the cells", "cells_without_a_result": 0, "barrier_standard_error_eV": 0.2, "barrier_standard_error_is": "from the difference between a cell's two interfaces", "chemical_potentials_against_the_elements_eV": {"Ga": -2.61, "O": -1.74, "W": 0.0}, "cells": [{"contact_face": "(211)", "contact_strains_percent": [5.8, 1.7], "area_angstrom2": 52.9, "formula": "Ga48O76W39", "electron_barrier_eV": 0.88, "hole_barrier_eV": 3.31, "interface_energy_J_per_m2": null, "rough_electron_barriers_at_the_semiconductors_upper_and_lower_faces_from_the_field_in_its_middle_eV": [1.37, 0.39], "k_mesh": [6, 4, 1], "largest_force_eV_per_angstrom": 0.039, "relaxation_settled": true, "thickest_mixed_layer_angstrom": 0.0, "contact_atoms": 39, "contact_atoms_over_3.6_angstrom_from_the_semiconductors": 19, "structure_from_the_learned_potential": {"lattice_angstrom": [[0.0, 5.808, 0.0], [-9.115, 0.0, 0.0], [-2.92, 1.878, 37.556]], "species": ["W", "W", "W", "W", "W", "W", "W", "W", "W", "W", "W", "Ga", "O", "O", "O", "O", "O", "O", "O", "O", "O", "Ga", "O", "Ga", "Ga", "Ga", "Ga", "Ga", "O", "O", "O", "O", "O", "O", "Ga", "Ga", "Ga", "Ga", "Ga", "Ga", "O", "O", "O", "O", "O", "O", "O", "O", "O", "O", "O", "O", "Ga", "Ga", "Ga", "Ga", "Ga", "Ga", "O", "O", "O", "O", "O", "O", "Ga", "Ga", "Ga", "Ga", "Ga", "Ga", "O", "O", "O", "O", "O", "O", "O", "O", "O", "O", "O", "O", "Ga", "Ga", "Ga", "Ga", "Ga", "Ga", "O", "O", "O", "O", "O", "O", "Ga", "Ga", "Ga", "Ga", "Ga", "Ga", "O", "O", "O", "O", "O", "O", "O", "O", "O", "O", "O", "O", "Ga", "Ga", "Ga", "Ga", "Ga", "Ga", "O", "O", "O", "O", "O", "O", "Ga", "Ga", "Ga", "Ga", "O", "O", "O", "O", "Ga", "O", "O", "W", "W", "W", "W", "W", "W", "W", "W", "W", "W", "W", "W", "W", "W", "W", "W", "W", "W", "W", "W", "W", "W", "W", "W", "W", "W", "W", "W"], "cartesian_positions_angstrom": [[-6.196, 2.146, -15.866], [-6.216, 5.049, -15.864], [-1.628, 2.175, -15.829], [-1.654, 5.094, -15.81], [-8.441, 0.14, -14.613], [-8.416, 3.069, -14.558], [-4.0, 3.17, -14.521], [-3.952, 0.256, -14.48], [-6.075, 4.302, -13.391], [-1.684, 1.303, -13.321], [-1.587, 4.434, -13.3], [-6.447, 1.696, -13.241], [-5.295, 0.221, -12.864], [-2.895, 2.935, -12.79], [-0.213, 0.024, -12.777], [-0.223, 2.963, -12.75], [-1.585, 1.586, -11.084], [-7.489, 4.243, -11.079], [-1.591, 4.28, -11.043], [-4.59, 4.227, -10.975], [-7.527, 1.628, -11.006], [-9.037, 2.912, -10.857], [-4.557, 1.686, -10.83], [-3.1, 2.938, -10.781], [-6.036, 2.921, -10.69], [-7.584, 0.011, -10.068], [-4.566, 0.028, -10.034], [-1.533, 0.039, -10.031], [0.008, 0.049, -9.055], [-6.09, 0.039, -9.003], [-3.039, 0.045, -9.005], [0.009, 2.926, -8.955], [-3.02, 2.939, -8.876], [-6.085, 2.929, -8.819], [-1.498, 2.951, -7.854], [-4.537, 2.94, -7.811], [-7.62, 2.945, -7.818], [0.0, 5.772, -7.047], [-6.079, 5.748, -7.051], [-3.035, 5.755, -7.045], [-1.499, 4.558, -7.002], [-7.618, 4.554, -6.978], [-4.55, 4.55, -6.968], [-1.5, 1.358, -6.916], [-7.618, 1.351, -6.898], [-4.548, 1.344, -6.892], [-3.025, 0.152, -5.071], [-0.007, 0.155, -5.062], [-6.081, 0.15, -5.074], [-3.038, 2.77, -4.931], [0.0, 2.77, -4.931], [-6.076, 2.77, -4.931], [-1.519, 1.561, -4.864], [-7.596, 1.561, -4.864], [-4.557, 1.561, -4.864], [-3.038, 4.38, -4.054], [0.0, 4.38, -4.054], [-6.076, 4.38, -4.054], [-1.519, 4.423, -3.02], [-7.596, 4.423, -3.02], [-4.557, 4.423, -3.02], [-1.519, 1.426, -2.931], [-7.596, 1.426, -2.931], [-4.557, 1.426, -2.931], [0.0, 1.469, -1.897], [-6.076, 1.469, -1.897], [-3.038, 1.469, -1.897], [-1.519, 4.288, -1.087], [-7.596, 4.288, -1.087], [-4.557, 4.288, -1.087], [0.0, 3.079, -1.02], [-6.076, 3.079, -1.02], [-3.038, 3.079, -1.02], [0.0, 5.69, -0.913], [-6.076, 5.69, -0.913], [-3.038, 5.69, -0.913], [-1.519, 4.504, 0.913], [-7.596, 4.504, 0.913], [-4.557, 4.504, 0.913], [-1.519, 1.308, 1.02], [-7.596, 1.308, 1.02], [-4.557, 1.308, 1.02], [0.0, 0.099, 1.087], [-6.076, 0.099, 1.087], [-3.038, 0.099, 1.087], [-1.519, 2.918, 1.897], [-7.596, 2.918, 1.897], [-4.557, 2.918, 1.897], [0.0, 2.961, 2.931], [-6.076, 2.961, 2.931], [-3.038, 2.961, 2.931], [-0.0, 5.772, 3.02], [-6.076, 5.772, 3.02], [-3.038, 5.772, 3.02], [-7.596, 0.006, 4.054], [-4.557, 0.006, 4.054], [-1.519, 0.006, 4.054], [-0.0, 2.826, 4.864], [-6.076, 2.826, 4.864], [-3.038, 2.826, 4.864], [-7.596, 1.616, 4.931], [-4.557, 1.616, 4.931], [-1.519, 1.616, 4.931], [-7.554, 4.225, 5.043], [-4.557, 4.256, 5.08], [-1.56, 4.224, 5.042], [0.001, 3.0, 6.851], [-0.001, 5.532, 6.839], [-6.054, 3.046, 6.905], [-3.062, 3.047, 6.904], [-3.016, 5.658, 7.083], [-6.101, 5.657, 7.082], [-4.559, 4.475, 7.074], [-1.538, 4.387, 7.053], [-7.58, 4.385, 7.054], [0.004, 1.293, 7.672], [-2.965, 1.489, 7.922], [-6.144, 1.488, 7.923], [-1.383, 1.574, 8.84], [-7.725, 1.573, 8.84], [-4.555, 1.516, 8.931], [-4.56, 4.394, 9.045], [-1.438, 4.285, 9.032], [-7.685, 4.278, 9.033], [-9.125, 3.15, 9.626], [-2.977, 4.455, 9.997], [-6.145, 4.453, 9.997], [-4.558, 1.493, 10.803], [-5.959, 0.145, 11.117], [-3.154, 0.146, 11.12], [-3.205, 2.933, 11.121], [-5.907, 2.934, 11.122], [0.003, 1.911, 11.692], [-7.845, 4.45, 12.243], [-1.267, 4.452, 12.245], [-2.475, 2.991, 12.944], [-6.634, 2.988, 12.947], [-6.799, 0.288, 12.984], [-2.312, 0.289, 12.986], [-9.109, 4.152, 13.896], [-4.557, 1.129, 14.236], [-4.556, 4.015, 14.24], [0.002, 1.297, 14.192], [-6.852, 5.064, 15.436], [-2.268, 5.064, 15.435], [-2.266, 2.17, 15.47], [-6.853, 2.17, 15.474], [-4.563, 3.114, 16.718], [-0.004, 3.142, 16.675], [-4.564, 0.214, 16.709], [-0.003, 0.186, 16.647], [-6.844, 4.085, 17.967], [-2.283, 4.083, 17.96], [-6.847, 1.18, 17.963], [-2.28, 1.172, 17.958], [0.003, 5.026, 19.212], [-4.571, 5.033, 19.228], [-0.004, 2.122, 19.178], [-4.571, 2.123, 19.238], [-2.283, 0.178, 20.472], [-6.839, 0.193, 20.505], [-2.285, 3.088, 20.47], [-6.843, 3.084, 20.53]]}, "structure_relaxed_in_r2scan": {"lattice_angstrom": [[0.0, 5.808, 0.0], [-9.115, 0.0, 0.0], [-2.925, 1.856, 37.544]], "species": ["W", "W", "W", "W", "W", "W", "W", "W", "W", "W", "W", "Ga", "O", "O", "O", "O", "O", "O", "O", "O", "O", "Ga", "O", "Ga", "Ga", "Ga", "Ga", "Ga", "O", "O", "O", "O", "O", "O", "Ga", "Ga", "Ga", "Ga", "Ga", "Ga", "O", "O", "O", "O", "O", "O", "O", "O", "O", "O", "O", "O", "Ga", "Ga", "Ga", "Ga", "Ga", "Ga", "O", "O", "O", "O", "O", "O", "Ga", "Ga", "Ga", "Ga", "Ga", "Ga", "O", "O", "O", "O", "O", "O", "O", "O", "O", "O", "O", "O", "Ga", "Ga", "Ga", "Ga", "Ga", "Ga", "O", "O", "O", "O", "O", "O", "Ga", "Ga", "Ga", "Ga", "Ga", "Ga", "O", "O", "O", "O", "O", "O", "O", "O", "O", "O", "O", "O", "Ga", "Ga", "Ga", "Ga", "Ga", "Ga", "O", "O", "O", "O", "O", "O", "Ga", "Ga", "Ga", "Ga", "O", "O", "O", "O", "Ga", "O", "O", "W", "W", "W", "W", "W", "W", "W", "W", "W", "W", "W", "W", "W", "W", "W", "W", "W", "W", "W", "W", "W", "W", "W", "W", "W", "W", "W", "W"], "cartesian_positions_angstrom": [[-6.187, 2.192, -15.898], [-6.213, 5.116, -15.86], [-1.622, 2.225, -15.827], [-1.646, 5.132, -15.805], [-8.459, 0.173, -14.63], [-8.419, 3.103, -14.541], [-3.972, 3.217, -14.532], [-3.958, 0.27, -14.523], [-6.098, 4.339, -13.39], [-1.685, 1.319, -13.328], [-1.544, 4.396, -13.328], [-6.338, 1.742, -13.314], [-5.353, 0.212, -12.797], [-2.876, 2.934, -12.796], [-0.24, 0.043, -12.798], [-0.221, 2.925, -12.722], [-1.612, 1.577, -11.057], [-7.5, 4.25, -11.038], [-1.577, 4.265, -11.019], [-4.58, 4.214, -10.932], [-7.55, 1.642, -10.924], [-9.02, 2.928, -10.838], [-4.548, 1.682, -10.796], [-3.1, 2.935, -10.77], [-6.041, 2.902, -10.72], [-7.586, 0.018, -10.046], [-4.568, 0.022, -10.034], [-1.541, 0.03, -10.021], [-0.005, 0.041, -9.017], [-6.087, 0.034, -8.975], [-3.043, 0.032, -8.974], [-0.004, 2.922, -8.924], [-3.014, 2.929, -8.852], [-6.086, 2.93, -8.815], [-1.501, 2.944, -7.832], [-4.544, 2.93, -7.822], [-7.616, 2.935, -7.827], [-0.001, 5.759, -7.043], [-6.077, 5.737, -7.045], [-3.041, 5.743, -7.038], [-1.507, 4.548, -6.958], [-7.615, 4.544, -6.958], [-4.554, 4.536, -6.943], [-1.505, 1.346, -6.882], [-7.615, 1.34, -6.878], [-4.553, 1.334, -6.87], [-3.032, 0.162, -5.043], [-0.002, 0.164, -5.037], [-6.081, 0.16, -5.048], [-3.038, 2.77, -4.931], [0.0, 2.77, -4.931], [-6.076, 2.77, -4.931], [-1.519, 1.561, -4.864], [-7.596, 1.561, -4.864], [-4.557, 1.561, -4.864], [-3.038, 4.38, -4.054], [0.0, 4.38, -4.054], [-6.076, 4.38, -4.054], [-1.519, 4.423, -3.02], [-7.596, 4.423, -3.02], [-4.557, 4.423, -3.02], [-1.519, 1.426, -2.931], [-7.596, 1.426, -2.931], [-4.557, 1.426, -2.931], [0.0, 1.469, -1.897], [-6.076, 1.469, -1.897], [-3.038, 1.469, -1.897], [-1.519, 4.288, -1.087], [-7.596, 4.288, -1.087], [-4.557, 4.288, -1.087], [0.0, 3.079, -1.02], [-6.076, 3.079, -1.02], [-3.038, 3.079, -1.02], [0.0, 5.69, -0.913], [-6.076, 5.69, -0.913], [-3.038, 5.69, -0.913], [-1.519, 4.504, 0.913], [-7.596, 4.504, 0.913], [-4.557, 4.504, 0.913], [-1.519, 1.308, 1.02], [-7.596, 1.308, 1.02], [-4.557, 1.308, 1.02], [0.0, 0.099, 1.087], [-6.076, 0.099, 1.087], [-3.038, 0.099, 1.087], [-1.519, 2.918, 1.897], [-7.596, 2.918, 1.897], [-4.557, 2.918, 1.897], [0.0, 2.961, 2.931], [-6.076, 2.961, 2.931], [-3.038, 2.961, 2.931], [0.0, 5.772, 3.02], [-6.076, 5.772, 3.02], [-3.038, 5.772, 3.02], [-7.596, 0.006, 4.054], [-4.557, 0.006, 4.054], [-1.519, 0.006, 4.054], [0.0, 2.826, 4.864], [-6.076, 2.826, 4.864], [-3.038, 2.826, 4.864], [-7.596, 1.616, 4.931], [-4.557, 1.616, 4.931], [-1.519, 1.616, 4.931], [-7.562, 4.214, 5.018], [-4.557, 4.244, 5.054], [-1.553, 4.214, 5.018], [0.0, 3.015, 6.83], [-0.0, 5.546, 6.804], [-6.058, 3.064, 6.88], [-3.056, 3.064, 6.88], [-3.015, 5.668, 7.053], [-6.099, 5.668, 7.052], [-4.557, 4.483, 7.064], [-1.533, 4.4, 7.054], [-7.582, 4.4, 7.054], [0.001, 1.303, 7.66], [-2.975, 1.498, 7.91], [-6.139, 1.498, 7.91], [-1.391, 1.58, 8.809], [-7.723, 1.579, 8.808], [-4.557, 1.534, 8.905], [-4.558, 4.413, 9.019], [-1.43, 4.288, 9.022], [-7.688, 4.286, 9.021], [-9.117, 3.159, 9.655], [-2.976, 4.466, 9.99], [-6.142, 4.474, 9.989], [-4.561, 1.496, 10.787], [-5.966, 0.167, 11.094], [-3.148, 0.163, 11.096], [-3.209, 2.933, 11.085], [-5.904, 2.945, 11.089], [0.013, 1.838, 11.669], [-7.848, 4.456, 12.262], [-1.277, 4.449, 12.26], [-2.499, 2.995, 12.913], [-6.619, 3.005, 12.911], [-6.821, 0.297, 12.975], [-2.315, 0.289, 12.969], [-9.125, 4.107, 13.936], [-4.561, 1.145, 14.193], [-4.558, 4.05, 14.249], [-0.007, 1.295, 14.152], [-6.859, 5.067, 15.426], [-2.259, 5.059, 15.428], [-2.27, 2.17, 15.444], [-6.853, 2.17, 15.442], [-4.561, 3.129, 16.694], [0.002, 3.144, 16.65], [-4.556, 0.24, 16.703], [-0.003, 0.204, 16.641], [-6.844, 4.096, 17.937], [-2.277, 4.087, 17.938], [-6.847, 1.194, 17.942], [-2.266, 1.184, 17.938], [0.008, 5.039, 19.19], [-4.561, 5.06, 19.207], [0.006, 2.128, 19.144], [-4.564, 2.156, 19.212], [-2.273, 0.188, 20.442], [-6.842, 0.199, 20.46], [-2.279, 3.1, 20.454], [-6.834, 3.098, 20.493]]}}, {"contact_face": "(211)", "contact_strains_percent": [5.8, 1.7], "area_angstrom2": 52.9, "formula": "Ga46O72W34", "electron_barrier_eV": 0.56, "hole_barrier_eV": 3.63, "interface_energy_J_per_m2": null, "rough_electron_barriers_at_the_semiconductors_upper_and_lower_faces_from_the_field_in_its_middle_eV": [0.23, 0.88], "k_mesh": [6, 4, 1], "largest_force_eV_per_angstrom": 0.087, "relaxation_settled": true, "thickest_mixed_layer_angstrom": 0.2, "contact_atoms": 34, "contact_atoms_over_3.6_angstrom_from_the_semiconductors": 18, "structure_from_the_learned_potential": {"lattice_angstrom": [[0.0, 5.808, 0.0], [-9.115, 0.0, 0.0], [3.802, -2.151, 35.013]], "species": ["W", "W", "W", "W", "W", "W", "W", "W", "Ga", "W", "W", "O", "O", "O", "O", "Ga", "O", "O", "O", "O", "O", "O", "O", "O", "Ga", "Ga", "Ga", "Ga", "Ga", "Ga", "O", "O", "O", "O", "O", "O", "Ga", "Ga", "Ga", "Ga", "Ga", "Ga", "O", "O", "O", "O", "O", "O", "O", "O", "O", "O", "O", "O", "Ga", "Ga", "Ga", "Ga", "Ga", "Ga", "O", "O", "O", "O", "O", "O", "Ga", "Ga", "Ga", "Ga", "Ga", "Ga", "O", "O", "O", "O", "O", "O", "O", "O", "O", "O", "O", "O", "Ga", "Ga", "Ga", "Ga", "Ga", "Ga", "O", "O", "O", "O", "O", "O", "Ga", "Ga", "Ga", "Ga", "Ga", "Ga", "O", "O", "O", "O", "O", "O", "O", "O", "O", "O", "Ga", "O", "O", "Ga", "Ga", "Ga", "Ga", "Ga", "O", "O", "O", "O", "O", "O", "Ga", "Ga", "W", "W", "W", "W", "W", "W", "W", "W", "W", "W", "W", "W", "W", "W", "W", "W", "W", "W", "W", "W", "W", "W", "W", "W"], "cartesian_positions_angstrom": [[-7.602, 0.741, -16.485], [-3.04, 0.739, -16.441], [-3.044, 3.631, -16.422], [-7.606, 3.642, -16.445], [-5.37, 2.731, -15.212], [-0.713, 2.731, -15.215], [-0.776, 5.578, -15.172], [-5.316, 5.59, -15.168], [-3.045, 1.626, -14.051], [-3.041, 4.655, -13.896], [-7.596, 4.218, -13.91], [-8.85, 5.698, -13.399], [-6.347, 5.7, -13.394], [-8.858, 2.718, -13.385], [-6.339, 2.718, -13.383], [-7.602, 1.293, -12.933], [-3.022, 3.07, -12.86], [-3.048, 0.216, -12.721], [-7.597, 1.51, -11.087], [-7.598, 4.118, -11.054], [-4.605, 1.714, -10.957], [-1.471, 1.712, -10.957], [-4.58, 4.266, -10.938], [-1.496, 4.268, -10.935], [-3.038, 2.97, -10.828], [-5.99, 2.999, -10.72], [-0.089, 2.999, -10.719], [-4.553, 0.09, -10.072], [-1.521, 0.09, -10.068], [-7.594, 5.727, -10.013], [-3.038, 0.098, -9.024], [-6.084, 0.042, -9.018], [-9.103, 0.042, -9.017], [-3.039, 2.931, -8.889], [-6.108, 2.901, -8.846], [-9.084, 2.901, -8.845], [-4.549, 2.941, -7.841], [-1.529, 2.942, -7.842], [-7.596, 2.935, -7.765], [-3.039, 5.761, -7.067], [-6.068, 5.756, -7.042], [-0.008, 5.757, -7.042], [-4.556, 4.554, -6.986], [-1.52, 4.554, -6.988], [-7.595, 4.563, -6.961], [-4.563, 1.348, -6.889], [-1.514, 1.349, -6.89], [-7.595, 1.331, -6.865], [-3.038, 0.155, -5.064], [-0.005, 0.156, -5.053], [-6.07, 0.156, -5.053], [-3.038, 2.77, -4.931], [0.0, 2.77, -4.931], [-6.076, 2.77, -4.931], [-1.519, 1.561, -4.864], [-7.596, 1.561, -4.864], [-4.557, 1.561, -4.864], [-3.038, 4.38, -4.054], [0.0, 4.38, -4.054], [-6.076, 4.38, -4.054], [-1.519, 4.423, -3.02], [-7.596, 4.423, -3.02], [-4.557, 4.423, -3.02], [-1.519, 1.426, -2.931], [-7.596, 1.426, -2.931], [-4.557, 1.426, -2.931], [0.0, 1.469, -1.897], [-6.076, 1.469, -1.897], [-3.038, 1.469, -1.897], [-1.519, 4.288, -1.087], [-7.596, 4.288, -1.087], [-4.557, 4.288, -1.087], [0.0, 3.079, -1.02], [-6.076, 3.079, -1.02], [-3.038, 3.079, -1.02], [0.0, 5.69, -0.913], [-6.076, 5.69, -0.913], [-3.038, 5.69, -0.913], [-1.519, 4.504, 0.913], [-7.596, 4.504, 0.913], [-4.557, 4.504, 0.913], [-1.519, 1.308, 1.02], [-7.596, 1.308, 1.02], [-4.557, 1.308, 1.02], [0.0, 0.099, 1.087], [-6.076, 0.099, 1.087], [-3.038, 0.099, 1.087], [-1.519, 2.918, 1.897], [-7.596, 2.918, 1.897], [-4.557, 2.918, 1.897], [0.0, 2.961, 2.931], [-6.076, 2.961, 2.931], [-3.038, 2.961, 2.931], [-0.0, 5.772, 3.02], [-6.076, 5.772, 3.02], [-3.038, 5.772, 3.02], [-7.596, 0.006, 4.054], [-4.557, 0.006, 4.054], [-1.519, 0.006, 4.054], [-0.0, 2.826, 4.864], [-6.076, 2.826, 4.864], [-3.038, 2.826, 4.864], [-7.596, 1.616, 4.931], [-4.557, 1.616, 4.931], [-1.519, 1.616, 4.931], [-7.537, 4.238, 5.105], [-4.615, 4.238, 5.105], [-1.519, 4.222, 5.034], [-3.084, 3.049, 6.841], [-9.07, 3.049, 6.841], [-3.092, 5.627, 6.902], [-9.063, 5.626, 6.902], [-1.521, 4.466, 6.935], [-6.076, 3.008, 7.072], [-6.077, 5.682, 7.237], [-7.556, 4.417, 7.153], [-4.599, 4.417, 7.153], [-3.158, 1.438, 7.673], [-8.992, 1.437, 7.672], [-6.075, 1.472, 8.187], [-1.518, 1.415, 8.645], [-1.519, 4.262, 8.774], [-4.424, 1.501, 9.045], [-7.726, 1.502, 9.044], [-7.743, 4.34, 9.156], [-4.408, 4.336, 9.157], [-1.512, 5.644, 9.972], [-1.515, 2.809, 9.979], [-8.202, 4.358, 10.898], [-3.955, 4.365, 10.899], [-8.298, 1.4, 11.081], [-3.859, 1.389, 11.087], [-6.082, 0.501, 12.246], [-6.08, 3.413, 12.253], [-1.521, 0.482, 12.351], [-1.522, 3.415, 12.368], [-8.365, 2.423, 13.516], [-3.796, 2.427, 13.509], [-8.358, 5.321, 13.569], [-3.805, 5.316, 13.571], [-6.082, 1.467, 14.78], [-1.522, 1.482, 14.824], [-6.084, 4.363, 14.766], [-1.52, 4.385, 14.825], [-3.812, 0.525, 16.023], [-8.35, 0.51, 16.059], [-3.806, 3.424, 16.088], [-8.352, 3.412, 16.074], [-1.537, 5.378, 17.353], [-6.064, 5.375, 17.343], [-1.504, 2.469, 17.332], [-6.096, 2.467, 17.318]]}, "structure_relaxed_in_r2scan": {"lattice_angstrom": [[0.0, 5.808, 0.0], [-9.115, 0.0, 0.0], [3.78, -2.104, 34.954]], "species": ["W", "W", "W", "W", "W", "W", "W", "W", "Ga", "W", "W", "O", "O", "O", "O", "Ga", "O", "O", "O", "O", "O", "O", "O", "O", "Ga", "Ga", "Ga", "Ga", "Ga", "Ga", "O", "O", "O", "O", "O", "O", "Ga", "Ga", "Ga", "Ga", "Ga", "Ga", "O", "O", "O", "O", "O", "O", "O", "O", "O", "O", "O", "O", "Ga", "Ga", "Ga", "Ga", "Ga", "Ga", "O", "O", "O", "O", "O", "O", "Ga", "Ga", "Ga", "Ga", "Ga", "Ga", "O", "O", "O", "O", "O", "O", "O", "O", "O", "O", "O", "O", "Ga", "Ga", "Ga", "Ga", "Ga", "Ga", "O", "O", "O", "O", "O", "O", "Ga", "Ga", "Ga", "Ga", "Ga", "Ga", "O", "O", "O", "O", "O", "O", "O", "O", "O", "O", "Ga", "O", "O", "Ga", "Ga", "Ga", "Ga", "Ga", "O", "O", "O", "O", "O", "O", "Ga", "Ga", "W", "W", "W", "W", "W", "W", "W", "W", "W", "W", "W", "W", "W", "W", "W", "W", "W", "W", "W", "W", "W", "W", "W", "W"], "cartesian_positions_angstrom": [[-7.578, 0.715, -16.448], [-3.031, 0.706, -16.412], [-3.029, 3.596, -16.37], [-7.583, 3.618, -16.397], [-5.373, 2.754, -15.149], [-0.687, 2.761, -15.163], [-0.78, 5.538, -15.102], [-5.295, 5.549, -15.1], [-2.998, 1.638, -14.038], [-3.031, 4.682, -13.822], [-7.586, 4.219, -13.898], [-8.83, 5.722, -13.382], [-6.349, 5.716, -13.366], [-8.844, 2.718, -13.305], [-6.327, 2.713, -13.307], [-7.59, 1.306, -12.917], [-3.054, 3.069, -12.825], [-3.032, 0.26, -12.664], [-7.595, 1.524, -11.034], [-7.595, 4.127, -10.979], [-4.606, 1.716, -10.904], [-1.474, 1.716, -10.909], [-4.59, 4.254, -10.893], [-1.49, 4.253, -10.899], [-3.041, 2.962, -10.835], [-6.005, 2.985, -10.728], [-0.072, 2.985, -10.735], [-4.555, 0.082, -10.064], [-1.524, 0.082, -10.068], [-7.596, 5.74, -9.992], [-3.038, 0.089, -9.004], [-6.083, 0.045, -8.986], [-9.112, 0.045, -8.988], [-3.039, 2.934, -8.872], [-6.108, 2.905, -8.828], [-9.086, 2.904, -8.832], [-4.551, 2.943, -7.847], [-1.527, 2.943, -7.848], [-7.598, 2.939, -7.771], [-3.039, 5.758, -7.067], [-6.069, 5.754, -7.04], [-0.01, 5.755, -7.041], [-4.556, 4.55, -6.962], [-1.522, 4.55, -6.962], [-7.597, 4.56, -6.933], [-4.561, 1.347, -6.873], [-1.516, 1.347, -6.874], [-7.597, 1.333, -6.85], [-3.038, 0.163, -5.037], [-0.006, 0.165, -5.027], [-6.072, 0.165, -5.027], [-3.038, 2.77, -4.931], [0.0, 2.77, -4.931], [-6.076, 2.77, -4.931], [-1.519, 1.561, -4.864], [-7.596, 1.561, -4.864], [-4.557, 1.561, -4.864], [-3.038, 4.38, -4.054], [0.0, 4.38, -4.054], [-6.076, 4.38, -4.054], [-1.519, 4.423, -3.02], [-7.596, 4.423, -3.02], [-4.557, 4.423, -3.02], [-1.519, 1.426, -2.931], [-7.596, 1.426, -2.931], [-4.557, 1.426, -2.931], [0.0, 1.469, -1.897], [-6.076, 1.469, -1.897], [-3.038, 1.469, -1.897], [-1.519, 4.288, -1.087], [-7.596, 4.288, -1.087], [-4.557, 4.288, -1.087], [0.0, 3.079, -1.02], [-6.076, 3.079, -1.02], [-3.038, 3.079, -1.02], [0.0, 5.69, -0.913], [-6.076, 5.69, -0.913], [-3.038, 5.69, -0.913], [-1.519, 4.504, 0.913], [-7.596, 4.504, 0.913], [-4.557, 4.504, 0.913], [-1.519, 1.308, 1.02], [-7.596, 1.308, 1.02], [-4.557, 1.308, 1.02], [0.0, 0.099, 1.087], [-6.076, 0.099, 1.087], [-3.038, 0.099, 1.087], [-1.519, 2.918, 1.897], [-7.596, 2.918, 1.897], [-4.557, 2.918, 1.897], [0.0, 2.961, 2.931], [-6.076, 2.961, 2.931], [-3.038, 2.961, 2.931], [0.0, 5.772, 3.02], [-6.076, 5.772, 3.02], [-3.038, 5.772, 3.02], [-7.596, 0.006, 4.054], [-4.557, 0.006, 4.054], [-1.519, 0.006, 4.054], [0.0, 2.826, 4.864], [-6.076, 2.826, 4.864], [-3.038, 2.826, 4.864], [-7.596, 1.616, 4.931], [-4.557, 1.616, 4.931], [-1.519, 1.616, 4.931], [-7.541, 4.229, 5.065], [-4.61, 4.229, 5.065], [-1.519, 4.216, 5.012], [-3.083, 3.05, 6.816], [-9.073, 3.05, 6.817], [-3.09, 5.628, 6.871], [-9.064, 5.628, 6.873], [-1.519, 4.465, 6.938], [-6.077, 3.023, 7.03], [-6.076, 5.677, 7.216], [-7.563, 4.42, 7.16], [-4.591, 4.42, 7.155], [-3.151, 1.436, 7.664], [-9.001, 1.436, 7.665], [-6.08, 1.478, 8.171], [-1.521, 1.408, 8.617], [-1.521, 4.245, 8.763], [-4.424, 1.522, 9.006], [-7.73, 1.52, 9.003], [-7.773, 4.331, 9.123], [-4.374, 4.331, 9.116], [-1.503, 5.63, 9.964], [-1.504, 2.794, 9.987], [-8.158, 4.464, 10.88], [-3.987, 4.472, 10.87], [-8.285, 1.364, 11.104], [-3.896, 1.371, 11.087], [-6.074, 0.557, 12.273], [-6.074, 3.506, 12.293], [-1.534, 0.55, 12.311], [-1.534, 3.524, 12.326], [-8.361, 2.476, 13.493], [-3.8, 2.491, 13.488], [-8.375, 5.371, 13.59], [-3.796, 5.376, 13.589], [-6.088, 1.524, 14.794], [-1.52, 1.541, 14.81], [-6.091, 4.424, 14.778], [-1.519, 4.437, 14.805], [-3.812, 0.554, 16.02], [-8.357, 0.563, 16.039], [-3.81, 3.45, 16.084], [-8.362, 3.46, 16.076], [-1.538, 5.407, 17.345], [-6.072, 5.406, 17.338], [-1.51, 2.507, 17.294], [-6.105, 2.504, 17.288]]}}, {"contact_face": "(110)", "contact_strains_percent": [4.7, -5.0], "area_angstrom2": 70.6, "formula": "Ga64O98W60", "electron_barrier_eV": 0.57, "hole_barrier_eV": 3.62, "interface_energy_J_per_m2": null, "k_mesh": [4, 4, 1], "largest_force_eV_per_angstrom": 0.023, "relaxation_settled": true, "thickest_mixed_layer_angstrom": 0.0, "contact_atoms": 60, "contact_atoms_over_3.6_angstrom_from_the_semiconductors": 40, "structure_from_the_learned_potential": {"lattice_angstrom": [[3.038, 5.808, 0.0], [-9.115, 5.808, 0.0], [-0.129, -1.175, 37.759]], "species": ["W", "W", "W", "W", "W", "W", "W", "W", "W", "W", "W", "W", "W", "W", "W", "W", "W", "W", "W", "W", "O", "O", "O", "O", "O", "O", "O", "O", "O", "Ga", "Ga", "Ga", "Ga", "Ga", "Ga", "Ga", "Ga", "O", "O", "O", "O", "O", "O", "O", "O", "Ga", "Ga", "Ga", "Ga", "Ga", "Ga", "Ga", "Ga", "O", "O", "O", "O", "O", "O", "O", "O", "O", "O", "O", "O", "O", "O", "O", "O", "Ga", "Ga", "Ga", "Ga", "Ga", "Ga", "Ga", "Ga", "O", "O", "O", "O", "O", "O", "O", "O", "Ga", "Ga", "Ga", "Ga", "Ga", "Ga", "Ga", "Ga", "O", "O", "O", "O", "O", "O", "O", "O", "O", "O", "O", "O", "O", "O", "O", "O", "Ga", "Ga", "Ga", "Ga", "Ga", "Ga", "Ga", "Ga", "O", "O", "O", "O", "O", "O", "O", "O", "Ga", "Ga", "Ga", "Ga", "Ga", "Ga", "Ga", "Ga", "O", "O", "O", "O", "O", "O", "O", "O", "O", "O", "O", "O", "O", "O", "O", "O", "Ga", "Ga", "Ga", "Ga", "Ga", "Ga", "Ga", "Ga", "O", "O", "O", "O", "O", "O", "O", "O", "Ga", "Ga", "Ga", "Ga", "Ga", "Ga", "Ga", "Ga", "O", "O", "O", "O", "O", "O", "O", "O", "O", "W", "W", "W", "W", "W", "W", "W", "W", "W", "W", "W", "W", "W", "W", "W", "W", "W", "W", "W", "W", "W", "W", "W", "W", "W", "W", "W", "W", "W", "W", "W", "W", "W", "W", "W", "W", "W", "W", "W", "W"], "cartesian_positions_angstrom": [[-5.321, 7.284, -15.517], [-6.846, 4.364, -15.517], [-0.162, 3.204, -15.504], [-2.891, 2.639, -15.503], [-1.373, 5.535, -15.505], [-2.58, 7.864, -15.505], [-4.111, 4.954, -15.504], [1.359, 6.115, -15.502], [-6.549, 9.594, -15.504], [-8.056, 6.695, -15.502], [-4.563, 8.733, -13.317], [-2.062, 4.131, -13.296], [-0.987, 1.716, -13.293], [-4.811, 3.562, -13.288], [-7.356, 8.096, -13.287], [-0.661, 6.979, -13.265], [0.648, 4.677, -13.261], [-6.084, 5.826, -13.252], [-3.35, 6.407, -13.263], [-5.777, 11.051, -13.258], [-6.086, 5.828, -11.357], [-0.83, 6.982, -11.252], [0.811, 4.693, -11.25], [-3.369, 6.502, -11.218], [-5.771, 10.964, -11.196], [-1.275, 1.681, -11.09], [-1.77, 4.177, -11.082], [-7.555, 7.928, -11.051], [-4.609, 3.744, -11.038], [-3.261, 8.46, -10.949], [-5.86, 9.001, -10.947], [-2.994, 2.75, -10.736], [-0.056, 3.11, -10.736], [-7.54, 6.172, -10.114], [-4.621, 5.504, -10.109], [1.606, 5.896, -10.039], [-1.605, 5.771, -10.039], [-0.004, 5.853, -9.005], [-6.064, 8.822, -9.02], [-3.062, 8.596, -9.018], [-6.074, 5.874, -8.954], [-3.094, 5.63, -8.945], [0.056, 0.288, -8.942], [-3.026, 2.809, -8.859], [-0.016, 3.018, -8.864], [-4.563, 8.725, -7.89], [-1.563, 8.691, -7.862], [1.555, 2.956, -7.857], [-1.521, 2.934, -7.762], [-0.002, 5.746, -7.061], [-9.091, 5.768, -7.047], [-6.079, 5.741, -7.042], [-3.067, 5.71, -7.025], [1.55, 4.563, -7.014], [-4.558, 10.33, -7.015], [-4.599, 4.479, -6.994], [-1.518, 4.533, -6.922], [-1.544, 7.124, -6.901], [-4.561, 7.157, -6.906], [-7.569, 7.183, -6.904], [-1.529, 1.344, -6.865], [-3.057, 5.956, -5.063], [0.001, 5.961, -5.074], [-6.077, 5.958, -5.073], [0.02, 0.154, -5.079], [-3.038, 8.578, -4.931], [-3.038, 2.77, -4.931], [-6.076, 8.578, -4.931], [-0.0, 2.77, -4.931], [-1.519, 7.369, -4.864], [-1.519, 1.561, -4.864], [-4.557, 7.369, -4.864], [-7.596, 7.369, -4.864], [-3.038, 4.38, -4.054], [-0.0, 4.38, -4.054], [-6.076, 4.38, -4.054], [-6.076, 10.188, -4.054], [-1.519, 4.423, -3.02], [1.519, 4.423, -3.02], [-4.557, 4.423, -3.02], [-4.557, 10.231, -3.02], [-1.519, 7.234, -2.931], [-1.519, 1.426, -2.931], [-4.557, 7.234, -2.931], [-7.596, 7.234, -2.931], [-0.0, 7.276, -1.897], [-0.0, 1.469, -1.897], [-3.038, 7.276, -1.897], [-6.076, 7.276, -1.897], [-1.519, 4.288, -1.087], [1.519, 4.288, -1.087], [-4.557, 4.288, -1.087], [-4.557, 10.096, -1.087], [0.0, 3.079, -1.02], [-6.076, 8.886, -1.02], [-3.038, 3.079, -1.02], [-3.038, 8.886, -1.02], [-0.0, 5.69, -0.913], [-6.076, 11.498, -0.913], [-3.038, 5.69, -0.913], [-6.076, 5.69, -0.913], [-1.519, 4.504, 0.913], [1.519, 4.504, 0.913], [-4.557, 4.504, 0.913], [-4.557, 10.312, 0.913], [-1.519, 7.116, 1.02], [-1.519, 1.308, 1.02], [-4.557, 7.116, 1.02], [-7.596, 7.116, 1.02], [-0.0, 5.907, 1.087], [-0.0, 0.099, 1.087], [-3.038, 5.907, 1.087], [-6.076, 5.907, 1.087], [-1.519, 2.918, 1.897], [1.519, 2.918, 1.897], [-4.557, 2.918, 1.897], [-4.557, 8.726, 1.897], [-0.0, 2.961, 2.931], [-6.076, 8.769, 2.931], [-3.038, 2.961, 2.931], [-3.038, 8.769, 2.931], [-0.0, 5.772, 3.02], [-6.076, 11.58, 3.02], [-3.038, 5.772, 3.02], [-6.076, 5.772, 3.02], [1.519, 5.814, 4.054], [-7.596, 5.814, 4.054], [-1.519, 5.814, 4.054], [-4.557, 5.814, 4.054], [-0.0, 2.826, 4.864], [-6.076, 8.634, 4.864], [-3.038, 2.826, 4.864], [-3.038, 8.634, 4.864], [-7.596, 7.424, 4.931], [-4.557, 7.424, 4.931], [-1.519, 1.616, 4.931], [-1.519, 7.424, 4.931], [1.5, 4.233, 5.077], [-4.558, 10.042, 5.072], [-1.519, 4.238, 5.076], [-4.537, 4.24, 5.067], [-6.068, 8.852, 6.866], [-0.024, 2.999, 6.905], [-3.032, 3.045, 6.904], [-3.007, 8.87, 6.9], [-6.08, 5.664, 6.924], [-2.994, 5.708, 6.993], [0.001, 5.677, 7.014], [-6.103, 11.429, 7.019], [-4.532, 4.486, 7.027], [-1.511, 4.453, 7.043], [1.491, 4.426, 7.043], [-4.552, 10.253, 7.058], [-6.074, 7.26, 7.764], [-0.033, 1.423, 7.86], [-2.991, 7.306, 7.861], [0.009, 7.281, 7.886], [-4.567, 7.378, 8.858], [-7.578, 7.165, 8.866], [1.464, 4.104, 8.941], [-4.499, 4.559, 8.948], [-1.522, 4.311, 8.955], [-1.492, 7.406, 9.015], [-1.532, 1.369, 9.02], [-4.555, 10.156, 9.002], [-6.161, 10.108, 10.037], [-5.991, 4.422, 10.038], [-2.972, 4.685, 10.11], [-0.054, 4.022, 10.115], [-4.6, 7.445, 10.733], [-7.537, 7.086, 10.74], [-1.739, 1.19, 10.944], [-1.3, 7.542, 10.949], [-2.988, 6.447, 11.037], [-0.04, 2.267, 11.05], [-5.819, 6.015, 11.081], [-6.313, 8.514, 11.086], [1.214, 5.039, 11.199], [-4.224, 3.691, 11.212], [-8.402, 5.5, 11.245], [-3.722, 9.019, 11.251], [-1.505, 4.371, 11.356], [1.229, 4.944, 13.256], [-1.502, 4.363, 13.254], [-8.237, 5.511, 13.26], [-4.239, 3.782, 13.262], [-3.89, 9.018, 13.264], [-0.233, 2.095, 13.282], [-2.78, 6.628, 13.283], [-5.527, 6.059, 13.292], [-6.601, 8.472, 13.292], [0.012, 7.266, 13.314], [0.469, 3.489, 15.501], [-3.477, 5.229, 15.501], [1.998, 6.398, 15.5], [-6.217, 4.648, 15.501], [-5.909, 9.876, 15.501], [-1.97, 8.127, 15.502], [-7.428, 6.98, 15.501], [-4.698, 7.544, 15.501], [-0.741, 5.818, 15.514], [-2.266, 2.9, 15.514], [-6.669, 8.424, 17.752], [-5.455, 6.099, 17.752], [-4.243, 3.774, 17.755], [-1.503, 4.358, 17.754], [-0.286, 2.036, 17.755], [-8.186, 5.521, 17.755], [-3.938, 9.002, 17.755], [-2.722, 6.68, 17.754], [0.016, 7.262, 17.753], [1.235, 4.942, 17.754], [-7.43, 6.971, 20.001], [-6.214, 4.648, 20.002], [-1.956, 8.134, 20.0], [-2.263, 2.907, 20.003], [1.99, 6.39, 20.004], [-5.914, 9.872, 20.002], [-4.695, 7.552, 20.002], [-3.475, 5.232, 20.0], [-0.74, 5.812, 20.0], [0.468, 3.485, 20.001]]}, "structure_relaxed_in_r2scan": {"lattice_angstrom": [[3.038, 5.808, 0.0], [-9.115, 5.808, 0.0], [-0.137, -1.182, 37.724]], "species": ["W", "W", "W", "W", "W", "W", "W", "W", "W", "W", "W", "W", "W", "W", "W", "W", "W", "W", "W", "W", "O", "O", "O", "O", "O", "O", "O", "O", "O", "Ga", "Ga", "Ga", "Ga", "Ga", "Ga", "Ga", "Ga", "O", "O", "O", "O", "O", "O", "O", "O", "Ga", "Ga", "Ga", "Ga", "Ga", "Ga", "Ga", "Ga", "O", "O", "O", "O", "O", "O", "O", "O", "O", "O", "O", "O", "O", "O", "O", "O", "Ga", "Ga", "Ga", "Ga", "Ga", "Ga", "Ga", "Ga", "O", "O", "O", "O", "O", "O", "O", "O", "Ga", "Ga", "Ga", "Ga", "Ga", "Ga", "Ga", "Ga", "O", "O", "O", "O", "O", "O", "O", "O", "O", "O", "O", "O", "O", "O", "O", "O", "Ga", "Ga", "Ga", "Ga", "Ga", "Ga", "Ga", "Ga", "O", "O", "O", "O", "O", "O", "O", "O", "Ga", "Ga", "Ga", "Ga", "Ga", "Ga", "Ga", "Ga", "O", "O", "O", "O", "O", "O", "O", "O", "O", "O", "O", "O", "O", "O", "O", "O", "Ga", "Ga", "Ga", "Ga", "Ga", "Ga", "Ga", "Ga", "O", "O", "O", "O", "O", "O", "O", "O", "Ga", "Ga", "Ga", "Ga", "Ga", "Ga", "Ga", "Ga", "O", "O", "O", "O", "O", "O", "O", "O", "O", "W", "W", "W", "W", "W", "W", "W", "W", "W", "W", "W", "W", "W", "W", "W", "W", "W", "W", "W", "W", "W", "W", "W", "W", "W", "W", "W", "W", "W", "W", "W", "W", "W", "W", "W", "W", "W", "W", "W", "W"], "cartesian_positions_angstrom": [[-5.327, 7.288, -15.503], [-6.839, 4.38, -15.504], [-0.162, 3.214, -15.502], [-2.886, 2.645, -15.501], [-1.365, 5.544, -15.487], [-2.573, 7.866, -15.505], [-4.099, 4.972, -15.487], [1.353, 6.122, -15.484], [-6.554, 9.609, -15.5], [-8.068, 6.695, -15.488], [-4.561, 8.738, -13.335], [-2.049, 4.128, -13.256], [-0.999, 1.729, -13.254], [-4.788, 3.574, -13.283], [-7.377, 8.096, -13.281], [-0.665, 6.999, -13.232], [0.653, 4.672, -13.231], [-6.085, 5.834, -13.228], [-3.356, 6.427, -13.228], [-5.772, 11.043, -13.224], [-6.085, 5.829, -11.34], [-0.84, 6.984, -11.216], [0.821, 4.692, -11.212], [-3.377, 6.484, -11.189], [-5.753, 10.986, -11.174], [-1.284, 1.682, -11.041], [-1.764, 4.179, -11.035], [-7.549, 7.925, -11.003], [-4.612, 3.748, -10.987], [-3.248, 8.471, -10.988], [-5.867, 8.997, -10.987], [-2.994, 2.752, -10.743], [-0.054, 3.11, -10.746], [-7.538, 6.178, -10.101], [-4.622, 5.503, -10.098], [1.608, 5.896, -10.02], [-1.61, 5.776, -10.022], [-0.006, 5.852, -8.974], [-6.051, 8.834, -9.0], [-3.066, 8.582, -8.997], [-6.072, 5.873, -8.932], [-3.096, 5.643, -8.915], [0.055, 0.27, -8.911], [-3.022, 2.813, -8.847], [-0.016, 3.021, -8.852], [-4.558, 8.724, -7.888], [-1.56, 8.694, -7.871], [1.557, 2.957, -7.87], [-1.519, 2.934, -7.768], [0.001, 5.742, -7.056], [-9.086, 5.758, -7.039], [-6.078, 5.734, -7.036], [-3.064, 5.703, -7.019], [1.551, 4.552, -6.979], [-4.552, 10.319, -6.974], [-4.597, 4.473, -6.955], [-1.516, 4.525, -6.89], [-1.547, 7.13, -6.873], [-4.561, 7.152, -6.876], [-7.563, 7.189, -6.874], [-1.521, 1.343, -6.839], [-3.059, 5.963, -5.038], [0.001, 5.967, -5.04], [-6.079, 5.964, -5.044], [0.021, 0.159, -5.045], [-3.038, 8.578, -4.931], [-3.038, 2.77, -4.931], [-6.076, 8.578, -4.931], [0.0, 2.77, -4.931], [-1.519, 7.369, -4.864], [-1.519, 1.561, -4.864], [-4.557, 7.369, -4.864], [-7.596, 7.369, -4.864], [-3.038, 4.38, -4.054], [0.0, 4.38, -4.054], [-6.076, 4.38, -4.054], [-6.076, 10.188, -4.054], [-1.519, 4.423, -3.02], [1.519, 4.423, -3.02], [-4.557, 4.423, -3.02], [-4.557, 10.231, -3.02], [-1.519, 7.234, -2.931], [-1.519, 1.426, -2.931], [-4.557, 7.234, -2.931], [-7.596, 7.234, -2.931], [0.0, 7.276, -1.897], [0.0, 1.469, -1.897], [-3.038, 7.276, -1.897], [-6.076, 7.276, -1.897], [-1.519, 4.288, -1.087], [1.519, 4.288, -1.087], [-4.557, 4.288, -1.087], [-4.557, 10.096, -1.087], [0.0, 3.079, -1.02], [-6.076, 8.886, -1.02], [-3.038, 3.079, -1.02], [-3.038, 8.886, -1.02], [0.0, 5.69, -0.913], [-6.076, 11.498, -0.913], [-3.038, 5.69, -0.913], [-6.076, 5.69, -0.913], [-1.519, 4.504, 0.913], [1.519, 4.504, 0.913], [-4.557, 4.504, 0.913], [-4.557, 10.312, 0.913], [-1.519, 7.116, 1.02], [-1.519, 1.308, 1.02], [-4.557, 7.116, 1.02], [-7.596, 7.116, 1.02], [0.0, 5.907, 1.087], [0.0, 0.099, 1.087], [-3.038, 5.907, 1.087], [-6.076, 5.907, 1.087], [-1.519, 2.918, 1.897], [1.519, 2.918, 1.897], [-4.557, 2.918, 1.897], [-4.557, 8.726, 1.897], [0.0, 2.961, 2.931], [-6.076, 8.769, 2.931], [-3.038, 2.961, 2.931], [-3.038, 8.769, 2.931], [0.0, 5.772, 3.02], [-6.076, 11.58, 3.02], [-3.038, 5.772, 3.02], [-6.076, 5.772, 3.02], [1.519, 5.814, 4.054], [-7.596, 5.814, 4.054], [-1.519, 5.814, 4.054], [-4.557, 5.814, 4.054], [0.0, 2.826, 4.864], [-6.076, 8.634, 4.864], [-3.038, 2.826, 4.864], [-3.038, 8.634, 4.864], [-7.596, 7.424, 4.931], [-4.557, 7.424, 4.931], [-1.519, 1.616, 4.931], [-1.519, 7.424, 4.931], [1.499, 4.227, 5.046], [-4.558, 10.035, 5.041], [-1.516, 4.23, 5.044], [-4.536, 4.232, 5.038], [-6.074, 8.853, 6.839], [-0.032, 3.005, 6.874], [-3.035, 3.043, 6.876], [-3.01, 8.872, 6.873], [-6.078, 5.671, 6.891], [-2.998, 5.721, 6.956], [-0.005, 5.684, 6.975], [-6.108, 11.45, 6.98], [-4.531, 4.491, 7.019], [-1.517, 4.461, 7.037], [1.491, 4.437, 7.039], [-4.557, 10.261, 7.057], [-6.076, 7.262, 7.769], [-0.037, 1.43, 7.87], [-2.997, 7.308, 7.871], [0.002, 7.279, 7.888], [-4.573, 7.381, 8.848], [-7.579, 7.174, 8.852], [1.465, 4.117, 8.912], [-4.5, 4.552, 8.915], [-1.522, 4.322, 8.933], [-1.49, 7.421, 8.997], [-1.544, 1.36, 9.0], [-4.551, 10.151, 8.975], [-6.165, 10.106, 10.021], [-5.985, 4.419, 10.022], [-2.973, 4.691, 10.098], [-0.057, 4.016, 10.102], [-4.601, 7.442, 10.744], [-7.54, 7.084, 10.747], [-1.728, 1.197, 10.987], [-1.309, 7.531, 10.989], [-2.982, 6.446, 10.988], [-0.046, 2.268, 11.004], [-5.83, 6.015, 11.035], [-6.31, 8.512, 11.042], [1.198, 5.016, 11.174], [-4.217, 3.71, 11.19], [-8.415, 5.501, 11.212], [-3.715, 9.017, 11.217], [-1.509, 4.365, 11.34], [1.216, 4.958, 13.224], [-1.508, 4.36, 13.229], [-8.246, 5.522, 13.231], [-4.238, 3.766, 13.229], [-3.89, 9.002, 13.233], [-0.216, 2.097, 13.281], [-2.805, 6.619, 13.283], [-5.544, 6.065, 13.257], [-6.594, 8.464, 13.255], [0.005, 7.264, 13.336], [0.475, 3.499, 15.488], [-3.494, 5.222, 15.488], [1.998, 6.393, 15.501], [-6.228, 4.649, 15.487], [-5.908, 9.879, 15.485], [-1.982, 8.135, 15.506], [-7.431, 6.979, 15.502], [-4.707, 7.548, 15.502], [-0.755, 5.813, 15.505], [-2.267, 2.905, 15.504], [-6.676, 8.425, 17.74], [-5.459, 6.101, 17.737], [-4.246, 3.777, 17.741], [-1.51, 4.363, 17.742], [-0.294, 2.041, 17.744], [-8.195, 5.524, 17.742], [-3.946, 9.006, 17.743], [-2.73, 6.683, 17.745], [0.012, 7.264, 17.738], [1.229, 4.942, 17.741], [-7.436, 6.97, 19.981], [-6.22, 4.648, 19.983], [-1.962, 8.136, 19.98], [-2.271, 2.911, 19.988], [1.984, 6.394, 19.985], [-5.921, 9.877, 19.984], [-4.704, 7.555, 19.987], [-3.484, 5.235, 19.984], [-0.746, 5.813, 19.982], [0.464, 3.488, 19.983]]}}], "notes_on_the_results": {"why_null": "Values of interface_energy_J_per_m2 and interface_energy_with_no_reservoir_J_per_m2 that aren't known to be sound are left out.", "notes": ["at electron barriers under 0.31 eV the Fermi level is inside r²SCAN's own conduction band, whose electrons may hold the barrier up", "the search could add or remove atoms at the chemical potentials given, as if from a reservoir", "the valence edge is the highest level on the k-mesh, without spin–orbit coupling, so the gap and the hole barrier may be a little over this method's converged values"]}, "run_times": ["structure search with the learned potential PET-MAD, 4 runs (152 to 237 atoms): 650 to 1,347 s each on 16 vCPUs (AMD EPYC).", "r²SCAN relaxation of a contact's cell, 2 runs (152 to 163 atoms): 166 to 345 s each on 16 vCPUs (AMD EPYC, Intel Xeon).", "r²SCAN single point of a contact's cell, 3 runs (152 to 222 atoms): 124 to 224 s each on 32 vCPUs (Intel Xeon).", "r²SCAN single point of the bulk semiconductor in the DFT code (10 atoms): 6 s on 16 vCPUs (AMD EPYC).", "r²SCAN single points of the bulk references in the DFT code, 4 runs (1 to 10 atoms): 5 to 8 s each on 8 vCPUs (AMD EPYC, Intel Xeon).", "r²SCAN relaxation of a contact's cell (222 atoms): 348 s on 32 vCPUs (Intel Xeon)."]}